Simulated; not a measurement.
{"formula": "Y2O3", "space_group": "P-3m1", "property": "point defect", "of": {"defect": "interstitial Y"}, "method": {"name": "HSE06 supercell at one k-point, with the atoms held where r²SCAN left them after a search in PBEsol, and corrected for its size", "program": "VASP 6.6.1, with our DFT code for the band gap and the permittivities, and pydefect 0.10.1 for the correction", "known_error": "This sort of defect wasn't checked systematically, but donors' levels deeper than 0.1 eV were 0.3 eV from measured ones on average, and anion vacancies' 0.5 eV."}, "notes": ["Charges from +3 to −1 were calculated, in a supercell of 70 atoms whose images lie 9.7 Å apart. There, at one mean-value k-point, away from Γ, VASP relaxed 19 defect structures with PBEsol, and then, with r²SCAN, the best at each charge that the defect held. A relaxation stops, often at its first step in the second functional, once it is predicted to gain under 4 meV more in the first or 8 meV in the second, and that gain is counted. One that runs out of steps may have up to 50 meV left. The size correction (after Kumagai and Oba) uses a static permittivity of 18.7 to 19.1 by axis.", "Each charge's spin was chosen at a k-point that splits degenerate levels, and in PBEsol unless another came close there, so a higher one may be the true one. Only its likeliest places were calculated, so a lower one may have been missed. Only the nearest neighbours are listed, so longer bonds may be left out.", "The remaining notes are on the crystal's structure and ground state.", "The gap in r²SCAN is typically 20 to 30% too narrow, by our tests."], "caution": "Some of these results are doubtful; see the notes after them.", "structure": {"cell": {"a": 3.656, "c": 5.847}, "sites": [["Y", "2d", "1/3", "2/3", 0.2492], ["O", "1a", 0, 0, 0], ["O", "2d", "1/3", "2/3", 0.6467]], "relaxed_in": "r²SCAN", "starting_structure": "a calculated one from the Open Quantum Materials Database"}, "values": {"host_band_gap_eV": 5.75, "stable_charges": null, "transition_levels": [{"charges": "+3/+2", "above_valence_band_eV": 4.45, "below_conduction_band_eV": 1.3}, {"charges": "+2/+1", "above_valence_band_eV": 4.58, "below_conduction_band_eV": 1.17}, {"charges": "+1/0", "above_valence_band_eV": 5.17, "below_conduction_band_eV": 0.58}]}, "ground_state": {"method": "r²SCAN", "program": "our DFT code", "energy_above_hull_meV_per_atom": 55, "magnetic_order": "none"}, "notes_on_the_results": {"notes": ["VASP then ran HSE06 on five of the defect's structures and on the perfect cell, with the atoms held. Those are the states that were stable in r²SCAN or might become so, and the hybrid hasn't tested any other charge. The valence-band top is the perfect cell's highest level, moved by r²SCAN's step from its k-point to the true top, and the gap of 5.7 eV is HSE06's by our DFT code.", "The study in r²SCAN has these doubts. A separate search, for the crystal's doping limits, found this defect lower, with a formation energy at the valence-band top of −8.02 eV at a charge of +4. So which charges are stable isn't settled, nor is any level or energy that this undercuts. The hybrid ran only on its structures, so a level beside a charge of +4 isn't settled here either.", "As the Fermi level rises through the gap, the defect's charge seems to go from +3 to +2, then +1, then 0. (+3/+2) lies 4.45 eV above the valence-band top and 1.30 eV below the conduction-band bottom. (+2/+1) lies 4.58 eV above the valence-band top and 1.17 eV below the conduction-band bottom. (+1/0) lies 5.17 eV above the valence-band top and 0.58 eV below the conduction-band bottom. No negative state was found to be stable in the gap (though the crossing (0/−1) lies only 0.10 eV inside the conduction band).", "Counting from the valence-band top, the study from r²SCAN's energies, in the same gap, has (+3/+2) at 4.32 eV; (+2/+1) at 4.47 eV; (+1/0) at 5.03 eV; (0/−1) at 5.58 eV.", "At a charge of +3, it has 6 O at 2.20 to 2.29 Å, and 4 Y atoms have moved 0.6 to 0.7 Å away from it. At a charge of +2, with one unpaired electron and 70% of the atoms' spin on two Y, it has 7 O at 2.16 to 2.60 Å, and 2 O atoms have moved 0.9 Å off their sites. At a charge of +1, with two unpaired electrons and 54% of the atoms' spin on two Y, it has 7 O at 2.23 to 2.61 Å, and 2 O atoms have moved 0.9 Å off their sites. At a charge of 0, with one unpaired electron and 42% of the atoms' spin on two Y, it has 7 O at 2.23 to 2.64 Å, and 2 O atoms have moved 0.9 Å off their sites.", "The charge +2 is stable by only 0.06 eV, which is within this method's error, so it may not be stable at all. HSE06 often makes so wide a gap too narrow, by a few tenths of an eV or, in the widest, by over 2 eV, so levels may lie further from one edge or both than is given, and one just inside the true gap may be missed.", "The remaining notes are on the crystal's structure and ground state.", "The crystal lies 55 meV per atom above another structure of this formula, a measured one (COD 1513300) in space group Ia-3."]}, "run_times": {"this_property": ["Our DFT code, r²SCAN single point (5 atoms, 196 k-points): 2 s on 4 vCPUs (AMD EPYC 9R45).", "Our DFT code, HSE06 single point with band energies (5 atoms, 100 k-points, bands at 2 k-points): 12 s on 16 vCPUs (AMD EPYC).", "Our DFT code, r²SCAN single point with band energies (5 atoms, 320 k-points, bands at 4 k-points): 6 s on 4 vCPUs (AMD EPYC).", "Our DFT code, r²SCAN DFPT Γ-point phonons, permittivity and Born charges with their ground state (5 atoms, 196 k-points, further k-points of its own for the field's response): 24 s on 4 vCPUs (Intel Xeon Platinum 8175M).", "pydefect, finite-size charge corrections, 26 runs: 2 to 4 s each on 4 vCPUs, summing to 65 s.", "Its runs, timed or not, include those on the perfect crystal, and the semilocal search for the defect's structures."]}}